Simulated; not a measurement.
{"formula": "Lu2Mo3O12", "space_group": "P-42_1m", "property": "effective masses", "method": {"name": "r²SCAN without spin–orbit coupling or phonons, as the bare bands' conductivity masses, averaged over each edge's carriers at 300 K", "program": "The DFT code and BoltzTraP2 26.3.1", "known_error": "We have no test on bands as narrow as its holes', whose masses depend strongly on the functional, and whose real carriers often hop as small polarons, while in our tests the electrons' masses of 12 semiconductors were 8% off HSE06's."}, "notes": ["A carrier's mass is the harmonic mean over directions.", "The distance to the next band is the least at one k-point, among the states within 0.1 eV of the edge.", "A density-of-states mass gives the effective density of states at 300 K, and can lie under the conductivity mass where a band isn't parabolic.", "r²SCAN puts lutetium's filled 4f level too high, so it may form the valence top here or mix into it, where a real crystal's doesn't.", "Values are capped at 50 mₑ. A heavier mass is only rough, and the interpolation's noise can make it far too light.", "Coordinates of k are in the reciprocal axes of the conventional cell.", "The remaining notes are on the crystal's structure and ground state.", "In a wide-gap oxide of Ti, V, Nb, Ta, Mo or W, the gap in r²SCAN is typically 0 to 15% below the measured edge of absorption, by our tests."], "values": {"electron_mass_mₑ": 2.0, "electron_masses_by_direction_mₑ": {"in the ab plane": 2.3, "along c": 1.7}, "electron_density_of_states_mass_mₑ": 1.9, "effective_density_of_conduction_states_at_300_K_per_cm3": 6.3e+19, "conduction_bottom_at": "Γ", "distance_to_the_next_conduction_band_eV": 0.28, "hole_mass_mₑ": 43, "hole_masses_by_direction_mₑ": {"in the ab plane": 36, "along c": "over 50"}, "hole_density_of_states_mass_mₑ": 27, "effective_density_of_valence_states_at_300_K_per_cm3": 3.5e+21, "valence_top_at": "near k = (0.33, 0.33, 0.5)", "distance_to_the_next_valence_band_eV": 0.0}, "structure": {"cell": {"a": 7.267, "c": 10.44}, "sites": [["Lu", "4e", 0.1851, 0.6851, 0.2613], ["Mo", "2a", 0, 0, 0], ["Mo", "4e", 0.2058, 0.7058, 0.6443], ["O", "4e", 0.1932, 0.6932, 0.4768], ["O", "4e", 0.3746, 0.8746, 0.691], ["O", "8f", 0.0082, 0.2244, 0.7046], ["O", "8f", 0.0404, 0.8069, 0.098]], "relaxed_in": "r²SCAN", "starting_structure": "a guess, made by putting other elements into another crystal's structure, and relaxing or resizing it with learned potentials"}, "ground_state": {"method": "r²SCAN", "program": "dft", "energy_above_hull_meV_per_atom": 13, "magnetic_order": "none"}, "notes_on_the_results": {"notes": ["Holes, whose edge lies at a point near k = (0.33, 0.33, 0.5): 36.5 mₑ in the ab plane and 67 along c, with a harmonic mean of 43.1. Their density-of-states mass, with all bands and valleys, is 26.7 mₑ. At the edge's own wavevector, the next band lies 0.04 eV lower. Among the states within 0.1 eV of the edge, that vertical distance falls to zero.", "The remaining notes are on the crystal's structure and ground state.", "The crystal lies 13 meV per atom above another structure of this formula, one from the Materials Project in space group Pbcn."]}, "run_times": {"this_property": ["r²SCAN single point with band energies, 5 runs (34 atoms, 36 k-points): from 26 s (bands at 18 k-points) to 3.4 min (bands at 320 k-points) on 16 vCPUs (AMD EPYC), summing to 8.6 min.", "r²SCAN single point with band energies (34 atoms, 36 k-points, bands at 1 k-point): 52 s on 4 vCPUs (Intel Xeon).", "BoltzTraP2, band interpolation and Boltzmann transport (34 atoms, 16 bands, 143 irreducible k-points): 5 s on 4 vCPUs (AMD EPYC).", "Together these used 2.4 vCPU-hours."]}}